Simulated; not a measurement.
{"formula": "BaRuIrB2", "space_group": "I-4m2", "property": "Bader charges", "method": {"name": "r²SCAN, with Bader's analysis of the density", "program": "our DFT code", "known_error": "In our tests on over 100 crystals, our DFT code's and VASP's mean charges of an element differed by 0.01 e in the median, and by about 0.3 e at most, in perchlorates, where our DFT code's match a calculation with all the electrons."}, "notes": ["A Bader charge is not an oxidation state: in a salt it's usually smaller, and in an alloy it also counts how the atoms share the space.", "Our own script averages the atoms' charges, and gives any maximum of the density on a bond between two like atoms of a non-metal or metalloid to those atoms.", "Electrons between the atoms, as in an electride, count as an atom's unless the density has a maximum there.", "The values leave out spin–orbit coupling."], "structure": {"cell": {"a": 4.006, "c": 11.219}, "sites": [["Ba", "2a", 0, 0, 0], ["Ru", "2c", 0, 0.5, 0.25], ["Ir", "2d", 0, 0.5, 0.75], ["B", "4e", 0, 0, 0.3063]], "relaxed_in": "r²SCAN", "starting_structure": "a calculated one from the Open Quantum Materials Database"}, "values": {"mean_charges_e": {"Ba": 1.31, "Ru": -0.24, "Ir": -0.73, "B": -0.17}, "mean_basin_volumes_Å3": {"Ba": 26.9, "Ru": 18.2, "Ir": 20.9, "B": 12.0}}, "ground_state": {"method": "r²SCAN", "program": "our DFT code", "energy_above_hull_meV_per_atom": 0, "magnetic_order": "none"}, "run_times": {"this_property": ["Our DFT code, r²SCAN single point with Bader charges (5 atoms, 972 k-points): 18 s on 4 vCPUs (AMD EPYC)."]}}